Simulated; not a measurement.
{"fragment": "CH3CCH", "formula": "C3H4", "face": "Ru(10-11)", "about": "Part of a network of reactions for the thermal atomic layer deposition of Ru on itself. The slab was cut from the crystal at rev-vdW-DF2's lattice (a = 2.711, c = 4.276 Å), and is 6.5 Å thick, with its lowest 50% of atoms held. In rev-vdW-DF2 its surface energy is 10% above that of the lowest face that was tried, (0001). In rev-vdW-DF2's tests of this slab with Cl, CO and an adatom, a finer k-mesh than the energies' moved an energy of adsorption by up to 0.02 eV (1.0%), a wider cell (where the site was the same) by 0.008 eV (0.4%), and more held layers by 0.09 eV (4.8%), where the percentages are of those energies' mean size.", "method": "Plane-wave PAW DFT. rev-vdW-DF2 made the structures and vibrations, from starts that learned potentials proposed, and r²SCAN+rVV10, optB88-vdW and RPBE are single points on those structures. optB88-vdW is close kin to rev-vdW-DF2, so their agreement shows little, and RPBE has no dispersion, so it binds large fragments too weakly. A star marks what is adsorbed. Each fragment is alone in its cell on a clean face, where a film that grows is crowded and rough. Energies are electronic, with no zero-point energy unless they say so. The slab is Ru56, with its lowest 28 atoms held, in a cell of 0.93 nm² by 22.5 Å, with a dipole correction. Its k-mesh is 2×2 shifted for structures and 3×3 for energies, which are extrapolated from a Gaussian smearing of 0.2 eV. Each energy had a search for lower electronic states. rev-vdW-DF2's also tested for a magnet, and the other methods have spin only where it found one. Free molecules and solids were relaxed in rev-vdW-DF2 too, in cells and meshes of their own, and each method has one cutoff for them and the slab. Atoms count as bonded within 1.22 times the sum of their covalent radii plus 0.1 Å, and hollows of different stacking aren't told apart. Wavenumbers are with the slab held still, so by the reduced mass the stretch of a bond to one of its atoms is too low, by up to about half where that atom is much the lighter.", "search": "The learned potential PET-MAD relaxed 112 starts, which were made by docking it at random sites. It then tried 64 changes to the lowest. Another learned potential relaxed 144 more starts. DFT relaxed 5 of the proposed structures.", "known_errors": ["Against 9 binding energies of H, O and small molecules on Ru, Rh and Ir, derived from measurements, the mean absolute error was 0.33 eV (29% of the mean size) in rev-vdW-DF2, 0.49 (43%) in r²SCAN+rVV10, 0.33 (29%) in optB88-vdW and 0.29 (25%) in RPBE. In rev-vdW-DF2, all of them were too strong. RPBE's error is mostly that of NH₃ and two alkanes, which it binds too weakly or not at all. In rev-vdW-DF2, 7 differences between them of over 0.2 eV (0.61 on average) were 25% off, and 100% had the right sign. So rev-vdW-DF2 missed our pass mark (0.2 eV and 25%, with differences under 50% off and 85% right in sign). Trends between faces are barely tested. No measured case had a halogen, a precursor or a large ligand, or was on Mo or a compound.", "A random 75 early fragments were searched again, about three times as hard and from another seed. In rev-vdW-DF2 that found a state over 0.1 eV lower (3% of a mean formation energy) in 6 of them, by at most 0.8 eV. The larger ones among them had had about 50 to 65 starts on PET-MAD, where later ones have 112."], "adsorption_energy_eV": {"reaction": "CH3CCH(g) → CH3CCH*", "rev-vdW-DF2": -3.31, "r²SCAN+rVV10": -3.63, "optB88-vdW": -3.14, "RPBE": -2.32, "range": "1.31 eV, 42% of their mean size (0.49 eV without RPBE)", "signs": "agree"}, "formation_energy_eV": {"reaction": "3 CH4(g) → CH3CCH* + 4 H2(g)", "rev-vdW-DF2": 1.52, "r²SCAN+rVV10": 1.68, "optB88-vdW": 1.63, "RPBE": 2.64, "range": "1.12 eV, 60% of their mean size (0.16 eV without RPBE)", "signs": "agree"}, "desorption": {"about": "Whole, by detailed balance with an ideal gas, assuming that every collision sticks with no barrier, on 15 sites a nm². It may react sooner. The adsorbate's atoms vibrate harmonically on a rigid slab, with imaginary modes and those under 50 cm⁻¹ raised to that, which understates the entropy of what is loosely bound.", "°C": [200, 300, 400], "rev-vdW-DF2_zero_point_change_on_adsorbing_eV": 0.03, "free_energy_of_adsorption_at_10_Pa_eV": {"rev-vdW-DF2": [-2.04, -1.77, -1.52], "r²SCAN+rVV10": [-2.35, -2.09, -1.83], "optB88-vdW": [-1.86, -1.6, -1.34], "RPBE": [-1.05, -0.79, -0.53]}, "log10_rate_constant_per_s": {"rev-vdW-DF2": [-17.6, -11.5, -7.3], "r²SCAN+rVV10": [-21.0, -14.3, -9.7], "optB88-vdW": [-15.7, -10.0, -6.0], "RPBE": [-7.1, -2.9, 0.1], "range": [13.9, 11.4, 9.8], "range_without_RPBE": [5.3, 4.3, 3.7]}}, "in_rev-vdW-DF2": {"bonded": "C to 3 Ru; C to 2 Ru", "bonds_to_the_slab_Å": {"C1–Ru(s)": [2.08, 2.24, 2.25], "C3–Ru(s)": [2.06, 2.06]}, "own_bonds_Å": {"C1–H2": 1.1, "C1–C3": 1.42, "C3–C4": 1.5, "C4–H5": 1.1, "C4–H6": 1.1, "C4–H7": 1.1}, "bader_charge_e": -0.52, "bader_charges_e": {"C1": -0.4, "H2": 0.07, "C3": -0.3, "C4": 0.04, "H5": 0.02, "H6": 0.02, "H7": 0.02}, "work_function_eV": {"clean": 5.2, "with_it": 4.64}, "d_band_centre_of_the_bonded_atoms_when_clean_eV": -1.38, "largest_move_of_a_slab_atom_Å": 0.13, "wavenumbers_cm-1": "124 133 135 224 253 369 400 551 761 849 930 974 1061 1292 1341 1406 1410 2910 2970 2975 2979", "poses_and_their_eV_above_it_on_the_structures_mesh": [["C to 3 Ru; C to 2 Ru", 0.0], ["C to 3 Ru; C to 2 Ru", 0.02], ["C to 3 Ru (×2)", 0.02], ["C to 4 Ru; C to 3 Ru", 0.21]], "structure_Å": "C1 0.00 0.00 1.46; H2 -0.62 -0.01 2.36; C3 1.41 0.01 1.52; C4 2.31 0.02 2.72; H5 2.12 -0.87 3.34; H6 2.14 0.92 3.33; H7 3.37 0.00 2.42; Ru(s) -1.17 0.01 -0.27; Ru(s) 1.05 1.45 0.09; Ru(s) 1.05 -1.43 0.09"}, "run_times": ["a search for a fragment's poses with the learned potential PET-MAD (63 atoms): 317 s on 16 vCPUs (Intel Xeon).", "relaxations with a learned potential, and not DFT (63 atoms): 20 s on one shared H100.", "rev-vdW-DF2 relaxation of a slab, 6 runs (56 to 63 atoms): 27 to 104 s each on 16 vCPUs (AMD EPYC, Intel Xeon).", "rev-vdW-DF2 single point on a slab, with a search for lower electronic states, 3 runs (56 to 63 atoms): 19 to 410 s each on 16 vCPUs (AMD EPYC).", "r²SCAN+rVV10 single point on a slab, with a search for lower electronic states, 2 runs (56 to 63 atoms): 134 to 373 s each on 16 vCPUs (AMD EPYC, Intel Xeon).", "optB88-vdW single point on a slab, with a search for lower electronic states, 2 runs (56 to 63 atoms): 45 to 94 s each on 16 vCPUs (AMD EPYC, Intel Xeon).", "RPBE single point on a slab, with a search for lower electronic states, 2 runs (56 to 63 atoms): 41 to 65 s each on 16 vCPUs (AMD EPYC, Intel Xeon).", "rev-vdW-DF2 force constants of an adsorbate by finite differences in the DFT code, 2 runs (63 atoms): 230 to 826 s each on 16 vCPUs (AMD EPYC, Intel Xeon)."]}